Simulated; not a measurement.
{"formula": "YbFeON", "space_group": "Pca2_1", "property": "band gap", "method": {"name": "HSE06, without phonons or spin–orbit coupling", "program": "dft", "known_error": "In our tests on 44 magnetic insulators of 3d metals, HSE06 missed the measured gap, mostly an edge of absorption, by 0.7 eV on average, and was usually too wide."}, "notes": ["HSE06 can hold up moments and open a false gap in a compound that is really a metal, as many with one d electron or a mixed valence are.", "HSE06 with spin–orbit coupling isn't set up here for magnets.", "Spin–orbit coupling, which is left out, splits a partly filled f shell, and may change this gap markedly.", "Coordinates of k are in the reciprocal axes of the conventional cell.", "The remaining notes are on the crystal's structure and ground state.", "r²SCAN binds trivalent Yb too weakly, by about 0.6 eV for each Yb atom beyond its usual error, and divalent YbCl₂ by 0.4, in our tests against measurement. It also puts Yb's filled 4f levels too high, which narrows the gap of a compound of divalent Yb or closes it.", "r²SCAN can give a metal moments that are too large, or that the real one lacks, and can choose the wrong order."], "caution": "The crystal's structure or ground state is in some doubt; see the notes after the results.", "values": {"band_gap_eV": 0.13, "gap_type": "indirect, but nearly direct", "valence_top_at": "zone-boundary point k = (0, 0.5, 0)", "conduction_bottom_at": "zone-boundary point k = (0.5, 0.5, 0)", "least_direct_gap_eV": 0.16, "least_direct_gap_at": "zone-boundary point k = (0.5, 0.5, 0)", "band_gap_with_spin_orbit_eV": null}, "structure": {"cell": {"a": 5.936, "b": 6.809, "c": 5.423}, "sites": [["Yb", "4a", 0.0659, 0.1612, 0], ["Fe", "4a", 0.0941, 0.6056, -0.0197], ["O", "4a", 0.0712, 0.1314, 0.411], ["N", "4a", 0.1234, 0.5815, 0.3304]], "relaxed_in": "r²SCAN", "starting_structure": "a calculated one from the Open Quantum Materials Database"}, "ground_state": {"method": "r²SCAN", "program": "dft", "energy_above_hull_meV_per_atom": 185, "band_gap_eV": 0.0, "band_gap_with_spin_orbit_eV": 0.0, "magnetic_order": "antiferromagnetic", "kind_of_order_is_decided_in_this_method": false}, "notes_on_the_results": {"notes": ["The remaining notes are on the crystal's structure and ground state.", "Started from a learned potential's guess instead, DFT relaxes the crystal into another form, with space group Pca2_1 and 14.56 Å³ per atom, which is 29 meV per atom lower, and which the energy above the hull doesn't count.", "Spin–orbit coupling takes the ground state's density of states at the Fermi level from 0.41 to 1.12 per eV per atom. So large a change may come from a sharp peak, and is then unreliable."]}, "run_times": {"this_property": ["HSE06 single point with band energies, 3 runs (16 atoms, 90 k-points, spin-polarised): from 98 min (bands at 12 k-points) to 2.5 h (bands at 5 k-points) on 16 vCPUs (Intel Xeon), summing to 6.6 h.", "PBEsol+U single point, 2 runs (16 atoms, 3×3×3 k-mesh, spin-polarised): 3.0 to 3.5 min each on 4 vCPUs (Intel Xeon).", "PBEsol+U search for the lowest filling of the orbitals (16 atoms, 3×3×3 k-mesh, spin-polarised, light settings): 3.4 min on 4 vCPUs (Intel Xeon).", "Together these used 107 vCPU-hours."]}}